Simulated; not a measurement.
{"formula": "BaMg2P2", "space_group": "P-3m1", "property": "point defect", "of": {"defect": "interstitial P"}, "method": {"name": "r²SCAN+rVV10 supercell at one k-point, searched from several starting structures in PBEsol, corrected for its size, and set against HSE06's band edges", "program": "VASP 6.6.1, with our DFT code for the band edges and the permittivity, and pydefect 0.10.1 for the correction", "known_error": "This sort of defect wasn't checked systematically, but donors' levels deeper than 0.1 eV were 0.4 eV from measured ones on average, and anion vacancies' 0.6 eV; formation energies were 0.5 eV off for Schottky and Frenkel pairs, nearly all in halides, and a like calculation of neutral oxygen vacancies was 0.8 eV off."}, "notes": ["Charges from +3 to −3 were calculated, in a supercell of 50 atoms whose images lie 10.7 Å apart. There, at one mean-value k-point, away from Γ, VASP relaxed 24 defect structures with PBEsol, and then, with r²SCAN+rVV10, the best at each charge that the defect held. A relaxation stops, often at its first step in the second functional, once it is predicted to gain under 4 meV more in the first or 8 meV in the second, and that gain is counted. One that runs out of steps may have up to 50 meV left. The size correction (after Kumagai and Oba) uses a static permittivity of 13.3 to 15.6 by axis.", "The remaining notes are on the crystal's structure and ground state.", "The gap in r²SCAN+rVV10 is typically 20 to 30% too narrow, by our tests."], "caution": "Some of these results are doubtful; see the notes after them.", "values": {"host_band_gap_eV": 1.79, "stable_charges": [3, 1, -1], "further_charges_may_be_stable": true, "transition_levels": [{"charges": "+3/+1", "above_valence_band_eV": 0.48, "below_conduction_band_eV": 1.3}, {"charges": "+1/-1", "above_valence_band_eV": 1.11, "below_conduction_band_eV": 0.68}], "formation_energy_with_fermi_level_at_valence_band_top_eV": {"+3": 0.44, "+2": 0.94, "+1": 1.41, "0": 2.59, "-1": 3.62, "-2": 6.17, "-3": 8.12}, "formation_energy_with_fermi_level_in_mid_gap_eV": 2.3, "growth_for_these_energies": {"favours_the_defect": "most", "chemical_potentials_from_elements_at_0_K_eV": {"P": -0.19}, "in_equilibrium_with": ["solid BaP₃ from the Materials Project", "solid MgP₄ from the Materials Project"]}, "opposite_growth": {"chemical_potentials_from_elements_at_0_K_eV": {"P": -2.59}, "in_equilibrium_with": ["solid Ba₂MgP₂ from our own calculations", "solid Ba₂Mg₁₇ from the Materials Project"], "adds_to_formation_energy_eV": 2.4}, "capture_of_a_carrier": {"charge_before": -1, "captures": "hole", "zero_phonon_line_eV": 1.03, "relaxation_energy_eV": 0.29, "mean_phonon_energy_meV": 34, "huang_rhys_factor": null, "classical_barrier_to_nonradiative_capture_eV": 0.47, "emission_peak_if_radiative_eV": 0.74, "emission_width_at_300_K_eV": 0.31}}, "structure": {"cell": {"a": 4.354, "c": 7.581}, "sites": [["Ba", "1a", 0, 0, 0], ["Mg", "2d", "1/3", "2/3", 0.3772], ["P", "2d", "1/3", "2/3", 0.7231]], "relaxed_in": "r²SCAN+rVV10", "starting_structure": "a calculated one from the Materials Project"}, "ground_state": {"method": "r²SCAN+rVV10", "program": "our DFT code", "energy_above_hull_meV_per_atom": 0, "magnetic_order": "none"}, "notes_on_the_results": {"notes": ["Aligned by the mean electrostatic potential, HSE06's valence-band top lies 0.28 eV below r²SCAN+rVV10's, and its conduction-band bottom 0.11 eV above r²SCAN+rVV10's, whose gap is 1.40 eV with the supercell's settings. Unless it is said below, a deep level stays put while those edges move, so its depth changes by that edge's shift.", "The level (+3/+1) takes more than one electron at once, but there the charge +2 lies 0.01 eV higher, so near that a negative U isn't shown. The level (+1/−1) takes more than one electron at once, but there the charge 0 lies 0.07 eV higher, so near that a negative U isn't shown.", "At a charge of −1, it has 1 P at 2.13 Å and 2 Mg at 2.39 to 2.46 Å, and one P atom has moved 0.8 Å away from it. At a charge of +1, it has 2 P at 2.28 to 2.30 Å and 1 Mg at 2.50 Å. At a charge of +3, it has 3 P at 2.28 to 2.32 Å and 2 Mg at 2.78 Å.", "From its element at 0 K, whatever else that would form, it costs 0.19 eV less.", "At a charge of −1 the defect can capture a hole from the valence-band top, which frees 1.03 eV. The atoms then move, by 6.4 amu^½ Å in mass-weighted distance, and give 0.29 eV to phonons, so the emission peaks at 0.74 eV. Of that relaxation, 0.12 eV is the correction for the cell's size, mostly for the ions' polarisation beyond it. The motion and its forces are only those within the cell. By the forces that set off that motion, the phonons' mean energy is 34 meV, and so the Huang–Rhys factor is 8.5. That makes the band 0.24 eV wide at half its height in the cold, and 0.31 eV at 300 K. The two states' parabolas cross 0.47 eV up, which is the classical barrier to capture without light. Any error in HSE06's gap passes into these energies. This capture is at the level (0/−1), 1.03 eV above the valence-band top and 0.75 eV below the conduction-band bottom. That isn't among the levels above, since the state at a charge of 0 misses being stable by 0.07 eV where it comes nearest. In that state, with one unpaired electron and 43% of the atoms' spin on one P, it has 1 P at 2.20 Å and 3 Mg at 2.48 to 2.61 Å. Stiff modes rule the phonons' mean energy, and far softer ones the atoms' motion, so that Huang–Rhys factor can't be trusted. In our tests in GaN, this method's emission peaks were 0.15 to 0.9 eV too low.", "The search stops at a charge of +3, though the defect has more electrons to lose. So a level may be missing, and the formation energy too high where the Fermi level is low. Not every starting structure settled in the search for a distortion that traps an electron at a charge of +1, so a lower state at a charge of 0 may have been missed.", "These further numbers aren't settled. At a charge of 0 the search for a trapped electron found one that is bound by 0.68 eV, but its level reached the gap's other edge, where this method can't follow it. The distortion that traps the electron costs 0.58 eV, so that its light would peak at 0.53 eV.", "The size correction reaches 1.7 eV, so the energy at a charge of +3 is less sure. Each charge's spin was chosen at a k-point that splits degenerate levels, and in PBEsol unless another came close there, so a higher one may be the true one. Only its likeliest places were calculated, so a lower one may have been missed. Only the nearest neighbours are listed, so longer bonds may be left out."]}, "run_times": {"this_property": ["Our DFT code, r²SCAN single point, 2 runs (5 atoms): 5 s (81 k-points) and 7 s (375 k-points) on 4 vCPUs (AMD EPYC).", "Our DFT code, r²SCAN single point with band energies, 4 runs (5 atoms): from 4 s (81 k-points, bands at 12 k-points) to 7 s (81 k-points, bands at 68 k-points) on 4 vCPUs (AMD EPYC), summing to 23 s.", "Our DFT code, HSE06 single point (5 atoms, 144 k-points): 18 s on 16 vCPUs (AMD EPYC).", "Our DFT code, r²SCAN DFPT Γ-point phonons, permittivity and Born charges with their ground state (5 atoms, 144 k-points, further k-points of its own for the field's response): 20 s on 16 vCPUs (AMD EPYC).", "pydefect, finite-size charge corrections, 36 runs: 2 to 3 s each on 4 vCPUs, summing to 77 s.", "Its runs, timed or not, include those on the perfect crystal, and any on an element, but not those behind its hull of competing phases."]}}